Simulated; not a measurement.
{"formula": "SrCuGe", "space_group": "I4_1md", "property": "Bader charges", "method": {"name": "r²SCAN, with Bader's analysis of the density", "program": "our DFT code", "known_error": "In our tests on over 100 crystals, our DFT code's and VASP's mean charges of an element differed by 0.01 e in the median, and by about 0.3 e at most, in perchlorates, where our DFT code's match a calculation with all the electrons."}, "notes": ["A Bader charge is not an oxidation state: in a salt it's usually smaller, and in an alloy it also counts how the atoms share the space.", "Our own script averages the atoms' charges, and gives any maximum of the density on a bond between two like atoms of a non-metal or metalloid to those atoms.", "Electrons between the atoms, as in an electride, count as an atom's unless the density has a maximum there."], "caution": "The crystal's structure or ground state is in some doubt; see the notes after the results.", "values": {"mean_charges_e": {"Sr": 1.38, "Cu": -0.42, "Ge": -0.96}, "mean_basin_volumes_Å3": {"Sr": 19.3, "Cu": 20.9, "Ge": 28.5}}, "structure": {"cell": {"a": 4.338, "c": 14.605}, "sites": [["Sr", "4a", 0, 0, 0], ["Cu", "4a", 0, 0, 0.4148], ["Ge", "4a", 0, 0, 0.5827]], "relaxed_in": "r²SCAN", "starting_structure": "a calculated one from the Alexandria database"}, "ground_state": {"method": "r²SCAN", "program": "our DFT code", "energy_above_hull_meV_per_atom": 31, "magnetic_order": "none"}, "notes_on_the_results": {"notes": ["The remaining notes are on the crystal's structure and ground state.", "Another structure of this formula, one built by analogy with a form of SrCuSi, in space group P6_3/mmc, lies 14 meV per atom below the crystal."]}, "run_times": {"this_property": ["Our DFT code, r²SCAN single point with Bader charges (6 atoms, 800 k-points): 30 s on 4 vCPUs (AMD EPYC)."]}}